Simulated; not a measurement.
{"formula": "AlSb", "space_group": "F-43m", "property": "a dopant's or impurity's charge states, levels and formation energy", "of": {"defect": "interstitial O"}, "series": ["Guests between the atoms in AlSb (F-43m)", "O between the atoms in different crystals"], "results": {"r²SCAN+rVV10": {"method": {"name": "r²SCAN+rVV10 supercell at one k-point, searched from several starting structures in PBEsol, corrected for its size, and set against HSE06's band edges, with the energies of the states that are stable or nearly so from a larger supercell of 128 atoms at four k-points", "program": "VASP 6.6.1 for the supercells and the alignment of the band edges, and our DFT code for the host's permittivities, gap in HSE06 and competing phases, with our own scripts for the search, the relaxations and the size correction", "known_error": "As it's run here, against 10 measured levels of interstitials (all in Si or Ge), this method was 0.08 eV off on average, or 7% of the gap (18% at worst), where guessing mid-gap is 27% off. Any that it didn't find in the gap (2) count as at its edge. That passed our mark. The tests of the method as it's run here weren't blind: the calculation, and our rules for which values count, were refined after results on those cases had been seen, though nothing was fitted to them. Formation energies were checked only for 8 interstitial 3d metals in Si, and were 0.43 eV (16%) from measured ones on average, and mostly too low.", "formation_energies": "They are VASP's, all raised by 0.14 eV, which is our DFT code's difference from it on single points at a charge of −2, each with its own elements. That is because VASP's PAW files here are lighter."}, "values": {"host_band_gap_in_HSE06_eV": 1.76, "stable_charges": [0, -2], "further_charges_may_be_stable": true, "transition_levels": [{"charges": "0/-2", "above_valence_band_eV": 0.66, "below_conduction_band_eV": 1.09}], "formation_energy_with_fermi_level_at_valence_band_top_eV": {"0": 3.32, "-2": 4.64}, "formation_energy_with_fermi_level_in_mid_gap_eV": 2.89, "growth_for_these_energies": {"favours_the_defect": "most", "chemical_potentials_from_elements_at_0_K_eV": {"O": -5.29}, "in_equilibrium_with": ["elemental Sb", "solid Al₂O₃ from the Materials Project"]}}, "bader_charges": {"method": "Bader's partition of r²SCAN+rVV10's density in our DFT code, on VASP's structures and spins, in units of e. They are usually much smaller than formal charges.", "by_the_cell's_charge": {"0": {"guest": -1.47, "nearest_neighbours": [{"element": "Al", "count": 1, "mean_charge": 2.11, "in_the_perfect_crystal": 1.84}, {"element": "Sb", "count": 1, "mean_charge": -0.69, "in_the_perfect_crystal": -1.84}]}, "−2": {"guest": -1.79, "nearest_neighbours": [{"element": "Al", "count": 3, "mean_charge": 2.01, "in_the_perfect_crystal": 1.84}]}}}, "second_code": {"method": "Our DFT code repeated the stable states in r²SCAN+rVV10 as single points on VASP's structures and spins, with its own PAW files and its own energies of the elements. It then searched each for a lower electronic state, with the spin free and the atoms held. The structures, the band edges, any change in a larger supercell and any hydrogen-like estimate are taken from the first calculation, so those aren't checked.", "levels_above_valence_band": {"(0/−2)": {"VASP_eV": 0.66, "dft_eV": 0.68, "difference_as_percent_of_the_gap": 0.9}}, "formation_energy_from_the_elements_in_mid_gap": {"VASP_eV": -2.55, "dft_eV": -2.41, "difference_as_percent": 5.6}, "search_by_charge": {"0": "It found no state more than 0.05 eV lower.", "−2": "It found no state more than 0.05 eV lower."}}}, "HSE06": {"method": {"name": "HSE06 supercell at one k-point, with the atoms relaxed from where r²SCAN+rVV10 left them after a search in PBEsol, and corrected for its size, with r²SCAN+rVV10's changes of energy in a larger supercell of 128 atoms at four k-points", "program": "Our DFT code, after the semilocal runs in VASP 6.6.1, with our own scripts for the search, the relaxations and the size correction", "known_error": "As it's run here, against 9 measured levels of interstitials (all in Si or Ge), this method was 0.13 eV off on average, or 12% of the gap (28% at worst), where guessing mid-gap is 26% off. Any that it didn't find in the gap (2) count as at its edge. That missed our pass mark, since it lacked over a fifth of the levels. It gave no value for 1 more. The tests of the method as it's run here weren't blind: the calculation, and our rules for which values count, were refined after results on those cases had been seen, though nothing was fitted to them."}, "values": {"host_band_gap_eV": 1.76, "stable_charges": [0, -2], "further_charges_may_be_stable": true, "transition_levels": [{"charges": "0/-2", "above_valence_band_eV": 0.66, "below_conduction_band_eV": 1.1}]}}, "DD-RSH-CAM": {"method": {"name": "DD-RSH-CAM supercell at one k-point, with the atoms relaxed from where r²SCAN+rVV10 left them after a search in PBEsol, and corrected for its size, with r²SCAN+rVV10's changes of energy in a larger supercell of 128 atoms at four k-points", "program": "Our DFT code, after the semilocal runs in VASP 6.6.1, with our own scripts for the search, the relaxations and the size correction", "known_error": "As it's run here, against 9 measured levels of interstitials (all in Si or Ge), this method was 0.23 eV off on average, or 20% of the gap (54% at worst), and mostly too high, where guessing mid-gap is 26% off. Any that it didn't find in the gap (2) count as at its edge. That missed our pass mark, since it lacked over a fifth of the levels. It gave no value for 1 more. The tests of the method as it's run here weren't blind: the calculation, and our rules for which values count, were refined after results on those cases had been seen, though nothing was fitted to them."}, "values": {"host_band_gap_eV": 1.79, "stable_charges": [0, -1, -2], "further_charges_may_be_stable": true, "transition_levels": [{"charges": "0/-1", "above_valence_band_eV": 0.64, "below_conduction_band_eV": 1.15, "doubt": "One of its states may have a widely spread carrier, so it is less sure"}, {"charges": "-1/-2", "above_valence_band_eV": 0.65, "below_conduction_band_eV": 1.14, "doubt": "One of its states may have a widely spread carrier, so it is less sure"}]}}}, "agreement": "The functionals r²SCAN+rVV10, HSE06 and DD-RSH-CAM agree that this defect can turn negative (an acceptor level), but not on its charges: in r²SCAN+rVV10 and HSE06 it is stable at a charge of 0 and −2; in DD-RSH-CAM at 0, −1 and −2. A level counts here however deep it is, and needn't dope the crystal. Further charges may be stable in each. The one level that can be compared is (0/−2): r²SCAN+rVV10 and HSE06 put it 38% and 38% of the way up their gaps, and differ by under 1% of the gap. These results aren't independent: the hybrids start from r²SCAN+rVV10's structures and spins, or from each other's, and try no other charge, and r²SCAN+rVV10 takes HSE06's band edges.", "formation_energy_from_the_elements_in_mid_gap": {"about": "The guest comes from its element at 0 K, and any atom that it replaces returns to its own, so no compound limits their chemical potentials. The Fermi level is in the middle of HSE06's gap, and each method has its own lowest charge there. The elements have r²SCAN's structures and magnetic orders in each method, but for weak moments and moves worth under 0.05 eV, and any change that r²SCAN found in a larger supercell is added in each. Unless it's noted otherwise, the r²SCAN and rev-vdW-DF2 values are VASP's, shifted by our DFT code's difference from it on single points in r²SCAN. The HSE06 value comes from the same code and supercells as its levels, with no dispersion forces. The rev-vdW-DF2 value comes from single points in VASP on r²SCAN's structures and spins, at each charge within 0.5 eV of the lowest in r²SCAN. HSE06's and rev-vdW-DF2's formation energies haven't been checked against measurements.", "r²SCAN+rVV10": {"program": "VASP, shifted towards our DFT code", "charge": -2, "energy_eV": -2.41}, "HSE06": {"program": "our DFT code", "charge": -2, "energy_eV": -2.15, "by_charge_with_fermi_level_at_valence_band_top_eV": {"0": -1.7, "−2": -0.39}}, "rev-vdW-DF2": {"program": "VASP, shifted towards our DFT code", "charge": -2, "energy_eV": -2.54}, "agreement": {"on_the_sign": "they agree", "spread_eV": 0.39, "spread_as_percent_of_the_mean_size": 16}}, "explaining_quantities": {"about": "These are for the first supercell, and the charges that came out stable, except those whose energy is only an estimate. Each functional relaxes from the last one's structure, and stops once it's predicted to gain under 8 meV more (16 in r²SCAN, after its first step), so distances may be a few hundredths of an Å off its own minimum, or still the last one's. One k-point can split bonds that should be equal, by as much as 6% for a soft centre in a narrow gap, and so a splitting of that size doesn't show a real distortion. A guest's move off its site may be false too. Orbitals are Kohn–Sham ones at the supercell's one k-point, which misses the band edges, and count from that functional's own valence-band top with no correction for the cell's charge, so they aren't transition levels. The nearest atoms needn't all be bonded.", "host_band_edges_on_r²SCAN+rVV10's_structure_with_the_mean_potentials_aligned": {"r²SCAN+rVV10": {"valence_band_top_eV": 0.0, "conduction_band_bottom_eV": 1.42}, "HSE06": {"valence_band_top_eV": -0.26, "conduction_band_bottom_eV": 1.49}}, "host_static_permittivity_in_r²SCAN_principal_values": [11.5, 11.5, 11.5], "r²SCAN+rVV10": {"moments_and_shares": "within VASP's atomic spheres", "by_charge": {"0": {"no_atom_moved_in_this_functional": true, "nearest_atoms_Å": {"Al": [1.71, 3.32], "Sb": [1.98, 3.06]}, "largest_move_of_a_host_atom_Å": 0.5, "the_cell's_moment_μB": 0, "highest_filled_orbital": {"eV": -0.17, "percent_on_the_guest": 1}, "lowest_empty_orbital": {"eV": 1.78, "percent_on_the_guest": 1}}, "-2": {"nearest_atoms_Å": {"Al": [1.85, 1.86, 1.86], "Sb": [3.08]}, "largest_move_of_a_host_atom_Å": 0.72, "the_cell's_moment_μB": 0, "highest_filled_orbital": {"eV": 0.12, "percent_on_the_guest": 1}, "lowest_empty_orbital": {"eV": 1.79, "percent_on_the_guest": 0}}}}, "HSE06": {"moments_and_shares": "Hirshfeld's and Voronoi's, in our DFT code", "by_charge": {"0": {"nearest_atoms_Å": {"Al": [1.71, 3.32], "Sb": [1.97, 3.07]}, "largest_move_of_a_host_atom_Å": 0.49, "the_cell's_moment_μB": 0, "highest_filled_orbital": {"eV": -0.22, "percent_on_the_guest": 0}, "lowest_empty_orbital": {"eV": 2.13, "percent_on_the_guest": 0}}, "-2": {"nearest_atoms_Å": {"Al": [1.85, 1.85, 1.86], "Sb": [3.08]}, "largest_move_of_a_host_atom_Å": 0.72, "the_cell's_moment_μB": 0, "highest_filled_orbital": {"eV": 0.04, "percent_on_the_guest": 1}, "lowest_empty_orbital": {"eV": 2.12, "percent_on_the_guest": 0}}}}, "DD-RSH-CAM": {"moments_and_shares": "Hirshfeld's and Voronoi's, in our DFT code", "by_charge": {"0": {"nearest_atoms_Å": {"Al": [1.69, 3.32], "Sb": [1.92, 3.08]}, "largest_move_of_a_host_atom_Å": 0.46, "the_cell's_moment_μB": 0, "highest_filled_orbital": {"eV": -0.22, "percent_on_the_guest": 0}, "lowest_empty_orbital": {"eV": 2.16, "percent_on_the_guest": 0}}, "-1": {"nearest_atoms_Å": {"Al": [1.8, 1.84, 1.84], "Sb": [3.06]}, "largest_move_of_a_host_atom_Å": 0.83, "the_cell's_moment_μB": 1, "moment_on_the_guest_μB": 0.0, "highest_filled_orbital": {"eV": -0.01, "percent_on_the_guest": 0}, "lowest_empty_orbital": {"eV": 0.65, "percent_on_the_guest": 0}}, "-2": {"nearest_atoms_Å": {"Al": [1.84, 1.84, 1.84], "Sb": [3.08]}, "largest_move_of_a_host_atom_Å": 0.74, "the_cell's_moment_μB": 0, "highest_filled_orbital": {"eV": 0.05, "percent_on_the_guest": 0}, "lowest_empty_orbital": {"eV": 2.16, "percent_on_the_guest": 0}}}}}, "structure": {"host": {"relaxed_in": "r²SCAN+rVV10", "relaxed_by": "our DFT code", "cell": {"a": 6.158}, "sites": [["Al", "4a", 0, 0, 0], ["Sb", "4c", 0.25, 0.25, 0.25]], "starting_structure": "a measured one from the Crystallography Open Database"}, "defect_in_r²SCAN+rVV10": {"supercell_vectors_Å": [[9.237, 0.0, -9.237], [0.0, 9.237, -9.237], [9.237, 9.237, 0.0]], "the_16_nearest_atoms_from_the_guest_by_charge_Å": {"0": [["Al", -0.63, 1.45, 0.66], ["Sb", 1.38, -0.42, -1.36], ["Sb", -2.15, -0.07, 2.18], ["Al", -0.41, -1.78, -2.77], ["Al", 2.79, -1.77, 0.43], ["Sb", -1.94, 2.95, -1.08], ["Sb", 1.12, 2.95, 1.97], ["Sb", 1.07, -3.12, 1.95], ["Sb", -1.94, -3.12, -1.07], ["Al", -3.5, -1.61, 0.48], ["Al", -0.46, -1.6, 3.53], ["Al", 2.63, 1.56, -2.61], ["Al", -3.49, 1.41, -2.61], ["Sb", -1.96, -0.12, -4.17], ["Al", 2.64, 1.41, 3.52], ["Sb", 4.19, -0.12, 1.98]], "-2": [["Al", -0.92, -1.32, 0.92], ["Al", 1.31, 0.93, 0.93], ["Al", -0.93, 0.93, -1.31], ["Sb", -3.05, -0.28, -0.26], ["Sb", 0.26, 3.06, -0.26], ["Sb", 0.26, -0.28, 3.06], ["Al", 1.93, -1.94, -1.92], ["Sb", 0.32, -0.32, -3.32], ["Sb", 3.33, -0.32, -0.31], ["Sb", 0.32, -3.34, -0.31], ["Al", -1.32, 4.43, 1.31], ["Al", -1.32, 1.27, 4.44], ["Al", -4.45, 1.27, 1.32], ["Sb", -2.81, 2.79, 2.81], ["Sb", 3.19, 2.6, 2.63], ["Sb", -2.64, 2.6, -3.2]]}}}, "notes": {"on all the methods": ["Charges from 0 to −2 were calculated, in a supercell of 54 atoms whose images lie 13.1 Å apart. There, at one mean-value k-point, away from Γ, VASP relaxed 52 defect structures with PBEsol, and then, with r²SCAN+rVV10, the best at each charge that the defect held. A relaxation stops, often at its first step in the second functional, once it is predicted to gain under 4 meV more in the first or 8 meV in the second (16 after its first step), and that gain is counted. One that runs out of steps may have up to 50 meV left. The size correction (after Kumagai and Oba) uses a static permittivity of 11.5. Of the structures in PBEsol, 36 began from random places, at charges of 0, −1 and −2, and seven of these came to no usable end. Where PBEsol left other forms near the best there, the lowest few were relaxed in r²SCAN+rVV10 too. Last, four in PBEsol began from the best structure of a nearby charge. That stage found no clearly lower state that is counted. Since the first supercell's size can decide between close structures, three more of them, at a charge of 0, were relaxed in r²SCAN+rVV10 in a larger one too. No clearly lower state came of that.", "No run was made at a positive charge, since the search stops where PBEsol shows no level of the defect's own for more holes, so such a state isn't ruled out.", "Only its likeliest places and some random ones were calculated, so a lower one may have been missed.", "A guest that takes a host atom's site, and leaves that atom between the others, can count as this defect too, but the search often misses such forms. The values aren't compared with those of the two as separate defects, which may cost less.", "Only the nearest neighbours are listed, so longer bonds may be left out.", "Every value leaves out spin–orbit coupling, which in r²SCAN+rVV10 narrows the host's gap by 0.21 eV (14%).", "The host was relaxed with its symmetry kept. On a coarser k-mesh that both codes took, VASP's gap with the supercell's PAW files differs from our DFT code's in HSE06 by +0.052 eV (+3.0%), and in DD-RSH-CAM by +0.204 eV (+11.4%). The conduction-band bottom is set by our DFT code's gap, so depths below it from VASP's cells would change by as much against VASP's own.", "DD-RSH-CAM's share of exact exchange comes from the electronic permittivity in r²SCAN, and wasn't made self-consistent. Fitted to the screening in the random-phase approximation on r²SCAN's bands, its inverse range is 1.14 Å⁻¹.", "The search can still miss a lower structure. In 91 settled defects of a random sample, twelve further random starting structures at each charge that they held lowered the least energy at some Fermi level by over 0.1 eV in 11, in r²SCAN's first supercell. The median of those falls was 0.4 eV (17% of the gap), and the largest 1.9 eV. Counting unstable charges too, 27 of 424 states fell by over 0.1 eV. This record's values include no such further random structures.", "To scale any error here, 0.1 eV is 5.7% of this crystal's gap in HSE06. The tests and other runs of ours that the methods' notes cite mostly used earlier builds of the programs."], "on r²SCAN+rVV10": ["Aligned by the mean electrostatic potential, HSE06's valence-band top lies 0.26 eV below r²SCAN+rVV10's, and its conduction-band bottom 0.07 eV above r²SCAN+rVV10's, whose gap is 1.42 eV with the supercell's settings. Unless it is said below, a deep level stays put while those edges move, so its depth changes by that edge's shift.", "With r²SCAN+rVV10, VASP also relaxed the states that are stable or nearly so in a larger supercell, of 128 atoms whose images lie 17.4 Å apart, and corrected them likewise. That changed their energies by +0.34 eV at 0, +0.04 eV at −1, +0.17 eV at −1 with the hole trapped and −0.06 eV at −2. In that cell they and the perfect crystal were last relaxed with four k-points in place of one, which by itself changed their energies by up to 0.14 eV, except that a state with a trapped or a widely spread carrier kept one, and takes that change from a state without it. The results include those changes, while the structures and the relaxation that follows a capture are the first cell's. Any other charge takes the change of the nearest one that was repeated without a trapped carrier. Counting from the valence-band top, the first cell alone gave (0/−2) at 0.86 eV. A still larger cell might move (0/−2) by up to as much again, either way.", "The level (0/−2) takes more than one electron at once (negative U), and there the charge −1 lies 0.16 eV higher with its hole self-trapped (and its self-interaction taken out).", "At a charge of −2, it has 3 Al at 1.86 Å, and 3 Al atoms have moved 0.7 Å towards it. At a charge of 0, it has 1 Al at 1.71 Å and 1 Sb at 1.98 Å.", "From its element at 0 K, whatever else that would form, it costs 5.29 eV less.", "The following capture's numbers are only for information, and aren't settled, since one of its two states is never stable. At a charge of −1 the defect can capture an electron from the conduction-band bottom, which frees 1.25 eV. The atoms then move, by 3.1 amu^½ Å in mass-weighted distance, and give 0.29 eV to phonons, so the emission peaks at 0.96 eV. Of that relaxation, 0.12 eV is the correction for the cell's size, mostly for the ions' polarisation beyond it. The motion and its forces are only those within the cell. By the forces that set off that motion, the phonons' mean energy is 23 meV, and so the Huang–Rhys factor is 12. That makes the band 0.19 eV wide at half its height in the cold, and 0.30 eV at 300 K. The two states' parabolas cross 0.81 eV up, which is the classical barrier to capture without light. Any error in HSE06's gap passes into these energies. This capture is at the level (−1/−2), 0.51 eV above the valence-band top and 1.25 eV below the conduction-band bottom. That isn't among the levels above, since the state at a charge of −1 misses being stable by 0.16 eV where it comes nearest. In that state the hole traps itself. 35% of its orbital is on one Sb, with 29% in all on four more Sb, up to 4.6 Å away. The first Sb's 4 bonds to Al, of 2.65 to 3.15 Å, change by between −0.01 and +0.29 Å. The Sb moves 0.24 Å relative to those neighbours.", "With the Fermi level at the valence-band top, the formation energy is 4.14 eV at a charge of −1. By these runs that charge is never stable.", "O₂ is taken as no richer than at 1000 K and 1 bar, and all else is at 0 K.", "The chemical potentials rest on energies at 0 K in r²SCAN+rVV10, by our DFT code, of the elements, the host and any competing phases, each relaxed within its symmetry and searched for lower magnetic states in small cells. Those phases were picked from lists of known and predicted crystals by earlier calculations and learned potentials' estimates, so one may have been missed. Unmeasured cells that seem to be only the host with a little of the guest weren't counted."], "on HSE06": ["Our DFT code then relaxed the perfect cell and four of the defect's structures in HSE06, on the same lattice but without dispersion forces. The perfect cell's atoms hardly moved. The valence-band top is the perfect cell's highest level, moved by HSE06's step from its k-point to the true top, and the gap of 1.8 eV is HSE06's by our DFT code.", "At each structure's end our DFT code searched for a lower electronic state, with the net spin free. The atoms were held in that search, so it can miss a state that is lower only once they have moved. For the states that count it found none more than 0.03 eV lower.", "With r²SCAN+rVV10, VASP also relaxed the states that are stable or nearly so in a larger supercell, of 128 atoms whose images lie 17.4 Å apart, and corrected them likewise. That changed their energies by +0.34 eV at 0, +0.17 eV at −1 and −0.06 eV at −2. In that cell they and the perfect crystal were last relaxed with four k-points in place of one, which by itself changed their energies by up to 0.14 eV, except that a state with a trapped or a widely spread carrier kept one, and takes that change from a state without it. HSE06 wasn't run in that cell, and its energies at those charges are given the same changes. A still larger cell might move a level by up to as much again, either way. Any other charge takes the change of the nearest one that was repeated without a trapped carrier. Where its own hole is spread and not trapped, that state takes the change of the one without it.", "As the Fermi level rises through the gap, the defect's charge goes from 0 to −2. (0/−2) lies 0.66 eV above the valence-band top and 1.10 eV below the conduction-band bottom. It takes more than one electron at once, but there the charge −1 lies 0.07 eV higher, so near that a negative U isn't shown. No positive state was found to be stable in the gap.", "Counting from the valence-band top, the study from r²SCAN+rVV10's energies, in the same gap, has (0/−2) at 0.66 eV.", "At a charge of −2, it has 3 Al at 1.85 Å, and 3 Al atoms have moved 0.7 Å towards it. At a charge of 0, it has 1 Al at 1.71 Å and 1 Sb at 1.97 Å.", "The defect's own relaxation in HSE06 gained 0.02 eV at 0, 0.01 eV at −1 and 0.01 eV at −2.", "The following capture's numbers are only for information, and aren't settled, since one of its two states isn't counted as stable. At a charge of 0 the defect can capture an electron from the conduction-band bottom, which frees 1.03 eV. Its luminescence isn't settled, since with the atoms held the charge of −1 didn't stay on the defect, so these numbers are only for information. The atoms then rearrange, by 13.8 amu^½ Å in mass-weighted distance, and give 1.00 eV to phonons, so the emission peaks at 0.03 eV. An atom moves by 1.5 Å or more, even to the nearest copy of the final structure. By the forces that set off that motion, the phonons' mean energy is 6 meV, and so the Huang–Rhys factor is 162. That makes the band 0.19 eV wide at half its height in the cold, and 0.54 eV at 300 K. The two states' parabolas cross 0.00 eV up, which is the classical barrier to capture without light. Any error in HSE06's gap passes into these energies. This capture is at the level (0/−1), 0.73 eV above the valence-band top and 1.03 eV below the conduction-band bottom. That isn't among the levels above, since the state at a charge of −1 misses being stable by 0.07 eV where it comes nearest. In that state, with one unpaired electron and 39% of the atoms' spin on one Sb, it has 3 Al at 1.82 to 1.85 Å, and 3 Al atoms have moved 0.7 to 0.8 Å towards it."], "on DD-RSH-CAM": ["Our DFT code then relaxed the perfect cell and four of the defect's structures in DD-RSH-CAM, on the same lattice but without dispersion forces. The perfect cell's atoms hardly moved. The valence-band top is the perfect cell's highest level, moved by DD-RSH-CAM's step from its k-point to the true top, and the gap of 1.8 eV is DD-RSH-CAM's by our DFT code. DD-RSH-CAM's share of exact exchange falls from 100% at short range to 10% at long range, which is the inverse of the crystal's electronic permittivity, and is half way between at 0.4 Å.", "At each structure's end our DFT code searched for a lower electronic state, with the net spin free. The atoms were held in that search, so it can miss a state that is lower only once they have moved. For the states that count it found none more than 0.03 eV lower.", "With r²SCAN+rVV10, VASP also relaxed the states that are stable or nearly so in a larger supercell, of 128 atoms whose images lie 17.4 Å apart, and corrected them likewise. That changed their energies by +0.34 eV at 0, +0.17 eV at −1 and −0.06 eV at −2. In that cell they and the perfect crystal were last relaxed with four k-points in place of one, which by itself changed their energies by up to 0.14 eV, except that a state with a trapped or a widely spread carrier kept one, and takes that change from a state without it. DD-RSH-CAM wasn't run in that cell, and its energies at those charges are given the same changes. A still larger cell might move a level by up to as much again, either way. Any other charge takes the change of the nearest one that was repeated without a trapped carrier. Where its own hole is spread and not trapped, that state takes the change of the one without it.", "As the Fermi level rises through the gap, the defect's charge goes from 0 to −1, then −2. (0/−1) lies 0.64 eV above the valence-band top and 1.15 eV below the conduction-band bottom. (−1/−2) lies 0.65 eV above the valence-band top and 1.14 eV below the conduction-band bottom. No positive state was found to be stable in the gap.", "Counting from the valence-band top, the study from r²SCAN+rVV10's energies, in HSE06's gap of 1.8 eV, has (0/−2) at 0.66 eV. That puts (0/−2) 1.09 eV below HSE06's conduction-band bottom.", "At a charge of −2, it has 3 Al at 1.84 Å, and 3 Al atoms have moved 0.7 Å towards it. At a charge of −1, with one unpaired electron and 36% of the atoms' spin on one Sb, it has 3 Al at 1.80 to 1.84 Å, and 3 Al atoms have moved 0.7 to 0.8 Å towards it. At a charge of 0, it has 1 Al at 1.69 Å and 1 Sb at 1.92 Å.", "The defect's own relaxation in DD-RSH-CAM gained 0.05 eV at 0, 0.04 eV at −1 and 0.03 eV at −2. At a charge of −1 a carrier has a wide orbital, which in so small a cell gains up to 0.16 eV too much by exchange with itself, so it may be bound that much less.", "The following capture's numbers are only for information, and aren't settled, since a carrier has a wide orbital, which so small a cell confines. At a charge of −1 the defect can capture an electron from the conduction-band bottom, which frees 1.14 eV. The atoms then move, by 3.2 amu^½ Å in mass-weighted distance, and give 0.24 eV to phonons, so the emission peaks at 0.89 eV. Of that relaxation, 0.05 eV is the correction for the cell's size, mostly for the ions' polarisation beyond it. The motion and its forces are only those within the cell. By the forces that set off that motion, the phonons' mean energy is 24 meV, and so the Huang–Rhys factor is 10. That makes the band 0.18 eV wide at half its height in the cold, and 0.27 eV at 300 K. The two states' parabolas cross 0.82 eV up, which is the classical barrier to capture without light. Any error in DD-RSH-CAM's gap passes into these energies.", "The charge −1 is stable by only 0.01 eV, which is within this method's error, so it may not be stable at all.", "The search can miss holes that are trapped on separate anions, and the hybrid was given a further start for them only where its notes say so, on one choice of atoms. So a state with several holes may lie lower than any here, by some tenths of an eV or more, which would move or add levels on the valence band's side."]}, "run_times": ["HSE06 single point, with a search for lower states, in our DFT code, 2 runs (54 to 55 atoms): 12 to 14 s each on one H200.", "HSE06 relaxation, with a search for lower states, in our DFT code, 5 runs (54 to 55 atoms): 16 to 20 s each on one H200.", "HSE06 band edges of the host in our DFT code (2 atoms): 14 s on 16 vCPUs (Intel Xeon).", "DD-RSH-CAM single point, with a search for lower states, in our DFT code, 2 runs (54 to 55 atoms): 11 to 18 s each on one H200.", "DD-RSH-CAM relaxation, with a search for lower states, in our DFT code, 5 runs (54 to 55 atoms): 13 to 31 s each on one H200.", "DD-RSH-CAM band edges of the host in our DFT code (2 atoms): 27 s on 16 vCPUs (Intel Xeon).", "HSE06 single point of a reference in our DFT code (2 atoms): 10 s on 8 vCPUs (AMD EPYC).", "r²SCAN+rVV10 single point, with a search for lower states, in our DFT code, 3 runs (54 to 55 atoms): 49 to 132 s each on 8 vCPUs (AMD EPYC, Intel Xeon).", "r²SCAN+rVV10 single point of a reference in our DFT code (2 atoms): 19 s on 8 vCPUs (AMD EPYC)."]}